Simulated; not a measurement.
{"formula": "La2FeCoGe4", "space_group": "Amm2", "property": "relaxed structure and formation energy", "method": {"name": "r²SCAN", "program": "dft", "known_error": "On magnetic metals in our tests, it missed measured formation enthalpies by 0.08 eV per atom and volumes by 2% on average. Its competing phases and elements may have used any of our builds. Put on one zero, their energies agreed within 0.13 meV per atom in nine of ten, but about one magnetic run in fifty ended in another state."}, "notes": ["A learned potential took the relaxation's first steps, and DFT finished it. No distortion of lower symmetry was looked for, except any that an order of spins or orbitals brings, so the crystal may be unstable against one.", "The hull is built from a list of measured and predicted phases of these elements, in the same method. Most of those were relaxed by a learned potential and then loosely by DFT, which in a few left the potential's cell as it was.", "In our tests the cohesive energies of 22 transition metals missed by 0.4 eV per atom on average, and a compound carries its elements' errors in proportion.", "The states at the Fermi level are averaged over about 0.1 eV.", "A label such as La1 counts that element's sites, in the structure's order.", "Our list of phases has no other structure of this formula, so none was compared.", "r²SCAN puts the magnetic metals Cr, Fe and Co too low in energy beside many of their compounds, so one that has been made can seem unstable, most of all where that element is among its competing phases. In our tests, the formation energies of CoSb, Co₂P, Zr₂Co, HfCo₂, FeGe, FeSi and Cr₃Si lay about 0.1 to 0.2 eV per atom above measured ones, but those of Pt's alloys with Cr or Fe (CrPt₃, FePt, FePt₃ and Fe₃Pt) lay about as far below.", "r²SCAN can give a metal moments that are too large, or that the real one lacks, and can choose the wrong order."], "values": {"formation_energy_eV_per_atom": -0.588, "energy_above_hull_meV_per_atom": 49, "cohesive_energy_eV_per_atom": 4.68, "band_gap_eV": 0.0, "states_at_fermi_level_per_eV_per_atom": 0.54, "unenhanced_sommerfeld_coefficient_mJ_per_K2_per_mol_of_atoms": 1.28, "density_g_per_cm3": 7.17, "volume_Å3_per_atom": 19.76, "magnetic_order": "antiferromagnetic", "kind_of_order_is_decided_in_this_method": true, "net_moment_μB_per_formula_unit": 0.0, "dimensions_of_bonding": 3, "is_polar": true, "nearest_neighbours_Å": {"Co–Ge": 2.3, "Fe–Ge": 2.37, "La–Ge": 3.17}, "neighbours": {"La1": "10 Ge at 3.17 to 3.34 Å and 4 Co at 3.33 Å", "La2": "10 Ge at 3.25 to 3.42 Å and 4 Fe at 3.32 Å", "Fe": "5 Ge (1 at 2.37, 2 at 2.44 and 2 at 2.49 Å) and 4 La at 3.32 Å", "Co": "5 Ge (1 at 2.30, 2 at 2.38 and 2 at 2.43 Å) and 4 La at 3.33 Å", "Ge1 and Ge4": "2 Co at 2.38 to 2.43 Å, 2 Fe at 2.44 to 2.49 Å, 4 Ge at 3.07 Å and 4 La at 3.17 to 3.30 Å", "Ge2": "1 Fe at 2.37 Å, 2 Ge at 2.62 Å and 6 La (4 at 3.26 and 2 at 3.34 Å)", "Ge3": "1 Co at 2.30 Å, 2 Ge at 2.62 Å and 6 La (4 at 3.23 and 2 at 3.42 Å)"}, "shortest_distances_of_other_pairs_Å": {"Fe–Co": 3.79}, "lowest_mixture_of_other_formulas": [{"formula": "La3Ge5", "space_group": "Fdd2", "share_of_atoms": 0.522, "formation_energy_eV_per_atom": -0.855, "structure_is_from": "the Materials Project"}, {"formula": "LaCoGe3", "space_group": "I4mm", "share_of_atoms": 0.27, "formation_energy_eV_per_atom": -0.569, "structure_is_from": "the Materials Project"}, {"formula": "Fe9Co7", "space_group": "Pm-3m", "share_of_atoms": 0.162, "formation_energy_eV_per_atom": -0.205, "structure_is_from": "the Materials Project"}, {"formula": "Fe3Ge", "space_group": "Pm-3m", "share_of_atoms": 0.045, "formation_energy_eV_per_atom": -0.075, "structure_is_from": "the Materials Project"}], "energy_above_that_mixture_meV_per_atom": 49}, "structure": {"cell": {"a": 4.275, "b": 4.394, "c": 16.832}, "sites": [["La", "2a", 0, 0, 0], ["La", "2b", 0.5, 0, 0.215], ["Fe", "2a", 0, 0, 0.7907], ["Co", "2b", 0.5, 0, 0.4228], ["Ge", "2a", 0, 0, 0.3604], ["Ge", "2a", 0, 0, 0.6497], ["Ge", "2b", 0.5, 0, 0.5596], ["Ge", "2b", 0.5, 0, 0.8609]], "relaxed_in": "r²SCAN", "before_relaxation": {"source": "a calculated one from the Open Quantum Materials Database", "space_group": "Amm2", "cell": {"a": 4.289, "b": 4.342, "c": 16.864}, "sites": [["La", "2a", 0, 0, 0], ["La", "2b", 0.5, 0, 0.2177], ["Fe", "2a", 0, 0, 0.7915], ["Co", "2b", 0.5, 0, 0.4257], ["Ge", "2a", 0, 0, 0.3596], ["Ge", "2a", 0, 0, 0.6532], ["Ge", "2b", 0.5, 0, 0.5624], ["Ge", "2b", 0.5, 0, 0.8594]]}}, "notes_on_the_results": {"notes": ["The formation energy is relative to double hcp La, ferromagnetic bcc Fe, ferromagnetic fcc Co (lower in r²SCAN than its usual form) and diamond Ge."]}, "run_times": {"relaxation_and_ground_state": ["The learned potential PET-OMat, first guess at the structure, which DFT may not use (8 atoms): 11 s on 4 vCPUs (AMD EPYC).", "r²SCAN single point, 8 runs (8 atoms): from 10 s (224 k-points, light settings) to 41 s (240 k-points, spin-polarised, light settings) on 4 vCPUs, summing to 3.4 min.", "r²SCAN single point, 9 runs (spin-polarised): from 16 s (16 atoms, 128 k-points, light settings) to 2.4 min (32 atoms, 144 k-points) on 16 vCPUs, summing to 8.1 min.", "r²SCAN relaxation, 3 runs (spin-polarised): from 23 s (8 atoms, 280 k-points, 7 steps) to 4.2 min (32 atoms, 80 k-points, 5 steps) on 16 vCPUs, summing to 6.2 min.", "r²SCAN single point with band energies (16 atoms, 288 k-points, bands at 134 k-points, spin-polarised): 3.0 min on 16 vCPUs (Intel Xeon).", "Together these used 4.9 vCPU-hours."]}}